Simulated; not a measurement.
{"formula": "BaAg2HfS4", "space_group": "I222", "property": "second-order optical susceptibility", "method": {"name": "r²SCAN perturbation theory to third order, for the electrons at low frequency with the ions held, on the structure from r²SCAN+rVV10", "program": "The DFT code, with our own scripts for the figures over directions", "known_error": "In our tests on CdTe, ZnGeP₂, GaAs and ZnO, whose gaps in r²SCAN are under 1.5 eV, the largest entries were 1.2, 1.2, 1.35 and 3.2 times those measured with infrared light (ZnO's by Zu et al., arXiv:2304.14532), and a smaller entry was far rougher."}, "notes": ["The response has local fields but no excitons, and keeps r²SCAN's own gap, which is about 1.3 eV on its k-mesh, though a mesh can miss the band edges.", "d is half of χ⁽²⁾, in Voigt's notation with x, y and z along a, b and c. Symmetry, and Kleinman's at low frequency, gives the entries that aren't listed, and all change sign in the inverted crystal.", "A powder's d is Kurtz and Perry's root mean square over orientations, which ignores phase matching. The largest d is a size, without its sign.", "The values leave out spin–orbit coupling.", "The remaining notes are on the crystal's structure and ground state.", "r²SCAN+rVV10 puts Cu's and Ag's filled d levels too high, so such a compound's gap is typically 0.6 to 1.1 eV too narrow, and can close."], "values": {"powder_d_pm_per_V": 8.22, "largest_d_with_pump_and_harmonic_polarised_alike_pm_per_V": 11.2, "light_polarised_for_that_d": "at θ = 55° from z and φ = 45° from x", "d_pm_per_V": {"d14": 9.72}, "refractive_indices_for_light_polarised": {"along a": 2.514, "along b": 2.489, "along c": 2.421}, "miller_ratio_pm_per_V": 0.061}, "structure": {"cell": {"a": 6.613, "b": 7.233, "c": 8.242}, "sites": [["Ag", "4i", 0, 0, 0.3249], ["Ba", "2b", 0.5, 0, 0], ["Hf", "2d", 0, 0.5, 0], ["S", "8k", 0.1981, 0.3025, 0.8292]], "relaxed_in": "r²SCAN+rVV10", "starting_structure": "a calculated one from the Alexandria database"}, "ground_state": {"method": "r²SCAN+rVV10", "program": "dft", "energy_above_hull_meV_per_atom": 72, "magnetic_order": "none"}, "notes_on_the_results": {"notes": ["Miller's ratio is the powder's d over the cube of the mean linear susceptibility. The run bounds its own numerical error at 0.01 pm/V in an entry of d."]}, "run_times": {"this_property": ["r²SCAN DFPT Raman tensors and χ⁽²⁾ with their ground state (8 atoms, 4×4×4 k-mesh, 6×6×6 k-mesh for the density and further k-points of its own for the field's response): 2.8 min on 16 vCPUs (Intel Xeon)."]}}